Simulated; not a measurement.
{"formula": "TlF", "space_group": "Pbcm", "property": "band gap", "method": {"name": "HSE06, without phonons or spin–orbit coupling, but for the values that name the coupling", "program": "dft", "known_error": "In our tests on 150 semiconductors to which it gave 1 to 4 eV, HSE06 missed the measured gap by 0.3 eV on average, and was up to about 1 eV too narrow in ionic ones."}, "notes": ["HSE06's band edges were sought on its k-mesh, at points where the ground state's bands lie at or near their edges, and where its own levels pointed to a narrower gap. So a place that symmetry doesn't fix is usually taken from those bands, and is only rough.", "The change that spin–orbit coupling makes to the gap is from HSE06 made self-consistent with it.", "In our tests on five halides of Tl or Pb, HSE06's gap with the coupling was 0.4 to 1.0 eV narrower than the measured one.", "Coordinates of k are in the reciprocal axes of the conventional cell."], "values": {"band_gap_eV": 3.58, "gap_type": "indirect", "valence_top_at": "zone-boundary point k = (0, 0.5, 0)", "conduction_bottom_at": "near k = (0.5, 0.43, 0.4)", "least_direct_gap_eV": 3.87, "least_direct_gap_at": "near k = (0.5, 0.43, 0.4)", "band_gap_with_spin_orbit_eV": 3.43, "least_direct_gap_with_spin_orbit_eV": 3.73}, "structure": {"cell": {"a": 6.051, "b": 5.384, "c": 5.022}, "sites": [["Tl", "4d", 0.2384, 0.0132, 0.25], ["F", "4d", 0.3637, 0.5689, 0.25]], "relaxed_in": "r²SCAN+rVV10", "starting_structure": "a measured one from the Crystallography Open Database"}, "ground_state": {"method": "r²SCAN+rVV10", "program": "dft", "energy_above_hull_meV_per_atom": 0, "band_gap_eV": 3.11, "band_gap_with_spin_orbit_eV": 2.95, "magnetic_order": "none"}, "notes_on_the_results": {"notes": ["The remaining notes are on the crystal's structure and ground state.", "Its volume ends 6% smaller than in the measured structure from which it began. The calculation leaves out thermal and zero-point expansion."]}, "run_times": {"this_property": ["HSE06 single point with band energies, 2 runs (8 atoms, 36 k-points): 12 s (bands at 7 k-points) and 12 s (bands at 2 k-points) on 16 vCPUs (AMD EPYC).", "HSE06+SOC single point with band energies (8 atoms, 36 k-points, bands at 2 k-points): 50 s on 16 vCPUs (AMD EPYC).", "Together these used 20 vCPU-minutes."]}}